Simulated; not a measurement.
{"formula": "K2Ag2MgBr6", "space_group": "C2/m", "property": "spin–orbit splittings at the band edges", "method": {"name": "r²SCAN with spin–orbit coupling", "program": "dft", "known_error": "In our tests on 11 semiconductors with no atom heavier than tellurium, r²SCAN's split-off energies were typically 5% under the measured ones (in Carrier and Wei, arXiv:cond-mat/0403409), while its gaps are usually too narrow, and its spin splittings have had only one test against measurement (Sakano et al., arXiv:1205.3005)."}, "notes": ["The bands, and so the gap, were made self-consistent with spin–orbit coupling, with no atom moved.", "The crystal has an inversion, which with time reversal keeps every level twofold, so no band's spins are split.", "The remaining notes are on the crystal's structure and ground state.", "r²SCAN+rVV10 puts Cu's and Ag's filled d levels too high, so such a compound's gap is typically 1 to 2 eV too narrow, and can close."], "structure": {"cell": {"a": 14.208, "b": 7.466, "c": 7.232, "beta": 120.83}, "sites": [["K", "4i", 0.2484, 0, 0.6884], ["Ag", "4i", 0.4208, 0, 0.2799], ["Mg", "2a", 0, 0, 0], ["Br", "4i", 0.2112, 0, 0.0931], ["Br", "8j", 0.0592, 0.2465, 0.3052]], "relaxed_in": "r²SCAN+rVV10", "starting_structure": "a calculated one from the Alexandria database"}, "values": {"r²SCAN_gap_without_the_coupling_eV": 2.68, "r²SCAN_gap_with_the_coupling_eV": 2.66, "valence_top_at": "Γ", "conduction_bottom_at": "Γ", "valence_spin_splitting_meV": 0, "valence_spin_splitting_coefficient_α_eV_Å": 0, "conduction_spin_splitting_meV": 0, "conduction_spin_splitting_coefficient_α_eV_Å": 0}, "ground_state": {"method": "r²SCAN+rVV10", "program": "dft", "energy_above_hull_meV_per_atom": 80, "magnetic_order": "none"}, "notes_on_the_results": {"notes": ["Without the coupling, neither edge is a threefold level that lies clear of the other bands, so no split-off energy is given."]}, "run_times": {"this_property": ["r²SCAN single point, 2 runs (11 atoms): 6 s (30 k-points) and 16 s (120 k-points) on 4 vCPUs (Intel Xeon).", "r²SCAN single point with band energies (11 atoms, 30 k-points, bands at 84 k-points): 12 s on 16 vCPUs (Intel Xeon).", "r²SCAN single point with band energies (11 atoms, 30 k-points, bands at 5 k-points): 8 s on 4 vCPUs (Intel Xeon).", "r²SCAN+SOC single point with band energies (11 atoms, 30 k-points, with a search for the band edges over many further k-points): 12 s on 16 vCPUs (Intel Xeon).", "Together these used 8.4 vCPU-minutes."]}}